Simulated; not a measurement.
{"formula": "SrFe2As2", "space_group": "Fmmm", "property": "the optical frequencies, with the atoms that move in each", "method": {"name": "lattice dynamics at Γ, starting from the crystal as relaxed in r²SCAN0", "program": "our DFT code", "run_in": "r²SCAN0", "as_run": ["Our DFT code calculated the vibrations at Γ from displacements in r²SCAN0, for the relaxed crystal, in its magnetic order. The force constants come from a coarser k-mesh than usual, on which soft polar vibrations come out too soft."], "in_general": "The harmonic frequencies at the zone centre of the primitive cell are calculated in the ground state's own method and magnetic order, for a metal or an insulator. They leave out the longitudinal shift, anharmonicity and the rest of the zone, so they can't show that a crystal is stable. Against 15 or more crystals' measurements, r²SCAN's and HSE06's highest frequency was typically 2 or 3% off, more if soft. Our DFT code gives the force constants, or VASP the forces on displaced atoms, from which our own scripts take them. The scripts impose the crystal's symmetry and the acoustic sum rule, and find the modes."}, "notes": ["Our DFT code calculated the vibrations at Γ from displacements in r²SCAN0, for the relaxed crystal, in its magnetic order. The force constants come from a coarser k-mesh than usual, on which soft polar vibrations come out too soft."], "structure": {"cell": {"a": 5.464, "b": 5.815, "c": 13.141}, "sites": [["Sr", "4a", 0, 0, 0], ["Fe", "8f", 0.25, 0.25, 0.25], ["As", "8i", 0, 0, 0.3633]], "relaxed_in": "r²SCAN0", "starting_structure": "a measured one from the Crystallography Open Database"}, "values": {"lowest_optical_vibration_at_Γ_in_cm⁻¹": 71, "highest_vibration_at_Γ_without_the_longitudinal_shift_in_cm⁻¹": 258}, "notes_on_the_results": {"notes": ["Optical vibrations at Γ in cm⁻¹, each with the element that has the largest share of its kinetic energy: 71 (75% Sr), 97 (74% Sr), 99 (75% Sr), 122 (69% As), 127 (83% As), 189 (100% Fe), 202 (100% As), 225 (56% Fe), 236 (54% Fe), 243 (69% Fe), 251 (83% Fe), 258 (62% Fe).", "Each element's frequency in cm⁻¹, if one of its atoms moved in every primitive cell, all in step, with the other atoms held, as a root mean square over sites and directions: Sr 79, Fe 199 and As 168. That leaves out the forces between an atom and its own copies, the nearest 4.0 Å away, so an atom that moved alone could be far faster. The root mean square of all the frequencies at Γ, with the three acoustic ones as zero, is 169 cm⁻¹."]}, "run_times": {"this_calculation": ["Our DFT code, r²SCAN0 finite-difference Γ-point phonons with their ground state (10 atoms, 3×3×3 k-mesh, spin-polarised): 23 min on 32 vCPUs (AMD EPYC)."]}}